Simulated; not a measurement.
{"material": "amorphous SiO₂/largely crystalline HfO₂ with an oxide layer of 75% Nb and 25% B", "family": "dipole layers between amorphous silica and largely crystalline hafnia", "design": {"dopant": "Nb", "codopant": "B", "share": 25}, "added_cations_1e14_per_cm2": {"B": 1.81, "Nb": 5.44}, "method": "Learned potentials made this structure. NEP89 quenched the two films, and PET-MAD relaxed them, and then, with every mass set to 25 u, melted the middle of the stack at 5000 K, held it at 3200 K for 4.5 ps, cooled it to 1400 K in 9 ps and then to 100 K, and relaxed it. r²SCAN at 500 eV (PAW, Γ point, dipole correction) then relaxed it for up to 12 steps, towards 0.12 eV/Å. Atoms tagged 0 stayed where the potentials put them, and those tagged 2 moved as one body. The undoped stacks' and crystalline oxides' values were calculated beforehand in the DFT code, with the same PAW files. A threshold shift is the vacuum step of a blank, which is the same stack with a layer of HfO₂, less this stack's.", "check_against_measurements": "This method missed its check: for six elements, differences between mean shifts were 0.32 V off, where 0.25 was allowed and predicting no change gives 0.44. That supports a large change's direction, and not its size. The other quantities are unchecked. No measured shift was compared for B. No measured shift was compared for Nb.", "limits": "There is no silicon channel, gate metal or fixed charge, and the layer was put at the interface by hand. The potentials have no explicit long-range electrostatics. PET-MAD's energies favour large dipoles more than r²SCAN's do, so it probably exaggerates differences between layers. The slab's free faces can set its gap. The melt's height is fixed by an assumed volume for each oxide, which the added thickness mostly repeats.", "note": "This is one small glass. Its step scatters from glass to glass by 0.6 to 1.2 V, depending on the layer, so only the mean of many is a prediction. A state's shares are as the DFT code divides it among the atoms, and another division would give other shares.", "zero_of_the_shifts": "The blank only adds HfO₂ to HfO₂, which should shift nothing, yet its vacuum step lies 0.26 ± 0.05 V from that of the stack with no layer, for an unknown cause. So the zero of these shifts is unsure by about that much, and those from the blank were mostly more negative than the measured ones. This layer's mean shift is negative from the blank and positive from the stack with no layer, so the calculation doesn't show which way it moves a threshold.", "threshold_shift_of_all_cells_V": {"mean": -0.247, "standard_error": 0.063, "cells": 122, "mean_from_the_stack_with_no_layer": 0.011}, "r2SCAN": {"vacuum_step_hafnia_less_silica_eV": -1.388, "slab_gap_eV": 3.286, "highest_filled_state_shares": {"O": 0.95, "Si": 0.0, "Hf": 0.05, "Nb": 0.0, "B": 0.0}, "lowest_empty_state_shares": {"O": 0.33, "Si": 0.01, "Hf": 0.03, "Nb": 0.63, "B": 0.0}, "threshold_shift_V": 0.298, "largest_force_left_eV_per_angstrom": 0.103, "dopants": {"B": {"effective_coordination_number": 3.0, "oxygen_bond_angstrom": 1.367, "share_of_its_oxygens_on_Si": 0.17, "share_of_its_oxygens_on_Hf": 0.33}, "Nb": {"effective_coordination_number": 4.45, "oxygen_bond_angstrom": 1.887, "share_of_its_oxygens_on_Si": 0.33, "share_of_its_oxygens_on_Hf": 0.29}}, "Si_O_Si_bridges": 41, "oxygens_on_one_Si": 14, "O_O_bonds": 0}, "structure_from_the_learned_potentials": {"cell_angstrom": [10.5, 10.5, 30.0], "elements": "O O O Si O O Si Si O O O O O O Si O O Si Si O O O Si O O Si Si Si Si O O O Si Si O O O O O O O O O Si O Si O O O O O O Si Si Si O Si O Si O Si O O Si O Si Si O O O O O O O Hf Hf O O O Hf O O O Hf O Hf Hf O O O O Hf O Hf O O Hf O Hf O Hf O O Hf O Hf O O O O O O Hf O O O O Hf Hf Hf O O O O O Hf O Hf O O O Hf Hf Hf O O Hf O Hf O O O O O O O Nb O O O B O O Nb O Nb Nb B O O O O Nb O O O O Nb O O", "tags": "01010100010011000111100111110000001010000111001100110011100000001111001121211112211112222111111121111222212212222111221122211112121121122122112111111111111111111111111111", "positions_angstrom": [[1.491, 1.993, 8.987], [2.512, 4.026, 10.535], [9.067, 2.102, 5.481], [6.613, 7.291, 12.83], [9.126, 8.83, 7.639], [6.105, 8.832, 12.733], [10.117, 4.784, 8.363], [3.852, 3.66, 6.65], [1.049, 8.034, 7.705], [5.024, 0.535, 11.955], [8.272, 7.332, 5.638], [5.706, 0.946, 8.208], [7.152, 2.164, 9.987], [0.38, 10.192, 8.78], [5.2, 6.271, 7.264], [8.322, 10.027, 5.443], [3.523, 3.583, 8.21], [0.817, 0.747, 9.871], [2.228, 3.78, 12.12], [0.621, 3.518, 12.198], [1.086, 8.258, 12.636], [2.605, 4.09, 5.738], [10.39, 8.672, 8.641], [1.749, 10.366, 10.934], [10.236, 5.893, 12.382], [8.731, 0.228, 11.276], [1.392, 8.322, 14.328], [10.066, 4.561, 11.527], [1.323, 4.971, 6.112], [8.034, 4.657, 5.835], [4.728, 7.453, 6.259], [4.507, 6.543, 8.712], [7.152, 0.854, 8.959], [3.943, 8.838, 6.554], [5.004, 8.746, 10.317], [4.949, 4.838, 6.56], [10.302, 4.795, 9.939], [9.481, 3.463, 7.659], [6.614, 1.457, 5.762], [8.233, 0.871, 7.74], [0.058, 4.29, 5.373], [7.725, 10.242, 10.042], [5.374, 3.11, 11.927], [3.917, 7.935, 9.381], [1.112, 4.947, 7.74], [1.286, 8.006, 6.093], [9.969, 1.15, 10.693], [3.837, 1.841, 10.11], [4.82, 10.1, 6.128], [6.773, 6.34, 7.526], [8.518, 4.101, 11.475], [10.148, 7.859, 9.974], [9.26, 3.594, 6.042], [5.319, 1.043, 6.618], [2.803, 2.885, 9.425], [7.409, 7.177, 14.256], [4.279, 1.934, 11.655], [9.29, 6.03, 7.723], [9.034, 8.709, 6.014], [0.013, 8.662, 5.365], [8.076, 6.075, 6.642], [2.578, 8.879, 5.704], [1.52, 6.485, 5.615], [8.101, 0.973, 6.117], [7.65, 6.999, 11.659], [4.954, 9.428, 11.799], [2.166, 8.904, 11.527], [3.505, 9.039, 12.424], [3.565, 8.89, 8.134], [4.25, 2.17, 6.222], [2.572, 7.852, 10.334], [7.918, 1.159, 12.332], [6.855, 5.357, 23.929], [8.741, 2.031, 16.43], [4.143, 5.594, 24.029], [4.546, 9.139, 20.268], [5.558, 8.861, 18.298], [5.153, 3.595, 20.56], [7.525, 3.34, 13.753], [4.259, 1.692, 24.068], [8.167, 0.243, 24.071], [5.316, 6.309, 12.822], [7.946, 3.824, 21.056], [9.429, 9.061, 20.258], [2.341, 3.838, 20.628], [6.924, 7.285, 23.242], [1.361, 3.55, 22.46], [5.221, 7.307, 24.462], [10.441, 3.475, 24.048], [10.35, 6.342, 18.265], [2.635, 7.296, 14.609], [9.509, 7.609, 11.763], [2.55, 3.548, 17.282], [1.761, 0.098, 18.995], [6.014, 0.089, 20.563], [0.28, 8.843, 18.455], [9.517, 9.065, 23.864], [6.363, 0.201, 17.044], [3.938, 5.353, 20.237], [7.458, 5.396, 18.995], [9.03, 2.302, 20.135], [7.983, 8.043, 24.635], [8.27, 6.168, 22.098], [9.133, 5.094, 23.623], [5.65, 1.941, 22.635], [1.366, 3.781, 18.867], [2.673, 2.101, 22.987], [4.853, 5.382, 22.214], [0.76, 10.121, 20.711], [2.289, 5.007, 23.466], [2.938, 10.484, 24.228], [8.442, 8.998, 22.154], [6.345, 3.863, 22.481], [7.446, 7.261, 16.63], [3.334, 9.534, 21.896], [3.639, 0.626, 19.668], [10.216, 6.754, 24.108], [4.132, 8.921, 23.698], [6.331, 6.803, 18.394], [5.409, 1.852, 19.671], [4.59, 3.642, 24.543], [5.451, 0.002, 24.189], [7.978, 3.282, 23.527], [8.273, 1.254, 21.71], [9.957, 4.043, 19.476], [8.973, 5.687, 20.19], [4.441, 9.581, 16.325], [9.344, 1.786, 23.405], [2.835, 8.745, 19.152], [0.165, 0.337, 24.016], [5.113, 7.091, 20.047], [9.578, 7.693, 16.993], [6.787, 0.102, 22.563], [1.442, 7.277, 19.351], [6.325, 3.936, 16.306], [2.836, 7.335, 23.924], [1.646, 0.205, 22.495], [4.825, 5.217, 18.183], [1.253, 6.812, 22.717], [5.758, 8.756, 22.295], [0.209, 1.948, 21.843], [0.016, 5.079, 22.022], [0.795, 8.781, 22.831], [10.447, 7.312, 20.762], [2.539, 6.693, 21.094], [3.983, 4.574, 15.19], [4.384, 3.796, 16.936], [9.039, 0.3, 19.221], [8.978, 5.041, 15.826], [1.955, 0.515, 17.052], [5.459, 9.688, 17.225], [8.878, 9.63, 16.807], [9.236, 9.514, 12.163], [3.116, 0.289, 15.676], [5.391, 6.822, 15.481], [7.968, 3.631, 15.555], [7.243, 2.821, 11.849], [6.723, 7.077, 15.444], [7.361, 2.047, 18.953], [2.402, 5.634, 18.82], [0.179, 7.908, 15.31], [2.975, 2.377, 12.528], [3.947, 6.033, 14.135], [8.173, 7.823, 19.283], [2.795, 5.071, 12.911], [4.832, 2.262, 17.855], [1.915, 9.847, 14.489], [8.136, 0.636, 17.512], [3.841, 1.849, 15.315], [0.751, 1.884, 19.119]]}, "structure_after_r2SCAN": {"cell_angstrom": [10.5, 10.5, 30.0], "elements": "O O O Si O O Si Si O O O O O O Si O O Si Si O O O Si O O Si Si Si Si O O O Si Si O O O O O O O O O Si O Si O O O O O O Si Si Si O Si O Si O Si O O Si O Si Si O O O O O O O Hf Hf O O O Hf O O O Hf O Hf Hf O O O O Hf O Hf O O Hf O Hf O Hf O O Hf O Hf O O O O O O Hf O O O O Hf Hf Hf O O O O O Hf O Hf O O O Hf Hf Hf O O Hf O Hf O O O O O O O Nb O O O B O O Nb O Nb Nb B O O O O Nb O O O O Nb O O", "tags": "01010100010011000111100111110000001010000111001100110011100000001111001121211112211112222111111121111222212212222111221122211112121121122122112111111111111111111111111111", "positions_angstrom": [[1.491, 1.993, 8.987], [2.484, 4.013, 10.513], [9.067, 2.102, 5.481], [6.506, 7.278, 12.919], [9.126, 8.83, 7.639], [6.026, 8.826, 12.783], [10.117, 4.784, 8.363], [3.852, 3.66, 6.65], [1.049, 8.034, 7.705], [4.992, 0.533, 11.958], [8.272, 7.332, 5.638], [5.706, 0.946, 8.208], [7.149, 2.155, 9.981], [0.374, 10.191, 8.769], [5.2, 6.271, 7.264], [8.322, 10.027, 5.443], [3.523, 3.583, 8.21], [0.802, 0.748, 9.862], [2.18, 3.757, 12.088], [0.58, 3.489, 12.174], [1.034, 8.173, 12.541], [2.605, 4.09, 5.738], [10.39, 8.672, 8.641], [1.718, 10.349, 10.924], [10.2, 5.879, 12.37], [8.718, 0.212, 11.261], [1.235, 8.194, 14.236], [10.022, 4.541, 11.53], [1.323, 4.971, 6.112], [8.034, 4.657, 5.835], [4.728, 7.453, 6.259], [4.507, 6.543, 8.712], [7.152, 0.854, 8.959], [3.943, 8.838, 6.554], [4.979, 8.735, 10.344], [4.949, 4.838, 6.56], [10.253, 4.775, 9.941], [9.481, 3.463, 7.659], [6.614, 1.457, 5.762], [8.233, 0.871, 7.74], [0.058, 4.29, 5.373], [7.719, 10.224, 10.024], [5.333, 3.119, 11.892], [3.911, 7.932, 9.38], [1.112, 4.947, 7.74], [1.286, 8.006, 6.093], [9.95, 1.142, 10.679], [3.823, 1.822, 10.097], [4.82, 10.1, 6.128], [6.773, 6.34, 7.526], [8.477, 4.08, 11.533], [10.105, 7.842, 9.957], [9.26, 3.594, 6.042], [5.319, 1.043, 6.618], [2.799, 2.876, 9.414], [7.216, 7.172, 14.387], [4.252, 1.932, 11.643], [9.29, 6.03, 7.723], [9.034, 8.709, 6.014], [0.013, 8.662, 5.365], [8.076, 6.075, 6.642], [2.578, 8.879, 5.704], [1.52, 6.485, 5.615], [8.101, 0.973, 6.117], [7.585, 6.978, 11.785], [4.9, 9.425, 11.822], [2.129, 8.882, 11.496], [3.44, 9.052, 12.428], [3.565, 8.89, 8.134], [4.25, 2.17, 6.222], [2.556, 7.838, 10.31], [7.882, 1.116, 12.312], [6.413, 4.882, 23.816], [8.421, 1.794, 16.415], [3.701, 5.12, 23.916], [4.122, 8.663, 20.156], [5.088, 8.417, 18.161], [4.733, 3.107, 20.444], [7.382, 3.19, 13.778], [3.817, 1.217, 23.955], [7.725, -0.232, 23.958], [5.208, 6.304, 12.936], [7.521, 3.372, 20.933], [8.975, 8.575, 20.168], [1.895, 3.352, 20.506], [6.482, 6.81, 23.129], [0.918, 3.076, 22.346], [4.779, 6.832, 24.349], [9.998, 3.0, 23.935], [9.981, 5.967, 18.078], [2.533, 7.269, 14.59], [9.453, 7.588, 11.743], [2.164, 3.096, 17.194], [1.341, -0.367, 18.887], [5.583, -0.388, 20.45], [-0.094, 8.422, 18.308], [9.075, 8.59, 23.751], [6.12, -0.318, 16.947], [3.509, 4.86, 20.114], [7.032, 4.933, 18.777], [8.629, 1.851, 20.034], [7.541, 7.568, 24.522], [7.828, 5.692, 21.985], [8.691, 4.619, 23.509], [5.208, 1.466, 22.522], [0.913, 3.324, 18.757], [2.231, 1.626, 22.874], [4.411, 4.907, 22.101], [0.352, 9.674, 20.598], [1.846, 4.532, 23.353], [2.495, 10.009, 24.115], [8.0, 8.523, 22.04], [5.903, 3.388, 22.367], [7.235, 7.055, 16.73], [2.9, 9.062, 21.778], [3.21, 0.174, 19.556], [9.774, 6.279, 23.995], [3.69, 8.446, 23.585], [5.843, 6.307, 18.218], [5.025, 1.373, 19.54], [4.148, 3.167, 24.43], [5.009, -0.473, 24.075], [7.536, 2.807, 23.414], [7.832, 0.784, 21.59], [9.522, 3.632, 19.349], [8.479, 5.254, 20.068], [4.082, 9.351, 16.204], [8.902, 1.311, 23.292], [2.413, 8.291, 19.037], [-0.277, -0.138, 23.903], [4.674, 6.608, 19.898], [9.338, 7.308, 16.766], [6.345, -0.373, 22.45], [1.03, 6.818, 19.244], [5.965, 3.609, 16.218], [2.394, 6.86, 23.811], [1.204, -0.27, 22.382], [4.383, 4.709, 18.094], [0.81, 6.337, 22.604], [5.315, 8.281, 22.182], [-0.244, 1.492, 21.723], [-0.421, 4.609, 21.917], [0.352, 8.306, 22.718], [10.029, 6.846, 20.637], [2.11, 6.216, 20.981], [3.617, 4.489, 15.243], [3.968, 3.291, 16.782], [8.618, -0.192, 19.097], [8.622, 4.928, 15.834], [1.672, 0.264, 16.988], [5.107, 9.283, 17.12], [8.692, 9.328, 16.585], [9.231, 9.493, 12.145], [2.836, 0.144, 15.628], [5.232, 6.555, 15.658], [7.674, 3.434, 15.609], [7.201, 2.785, 11.855], [6.542, 6.922, 15.551], [6.974, 1.582, 18.846], [1.958, 5.16, 18.713], [-0.014, 7.662, 15.089], [2.938, 2.366, 12.502], [3.792, 5.936, 14.194], [7.691, 7.316, 19.386], [2.721, 5.062, 12.862], [4.46, 1.748, 17.711], [1.652, 9.752, 14.423], [7.866, 0.241, 17.359], [3.557, 1.749, 15.24], [0.272, 1.426, 18.997]]}, "run_times": ["melt and quench of 2 cells with the learned potential PET-MAD, 64 runs (170 atoms): 2,084 to 5,626 s each on 4 vCPUs (AMD EPYC, Intel Xeon).", "r²SCAN relaxation, 126 runs (170 atoms): 123 to 1,141 s each on 16 vCPUs (AMD EPYC, Intel Xeon).", "HSE06 single point, 4 runs (170 atoms): 560 to 1,243 s each on 16 vCPUs (Intel Xeon)."]}